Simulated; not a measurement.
{"formula": "Ra3Ti3O8", "space_group": "P-1", "property": "electric field gradients and quadrupole couplings", "method": {"name": "r²SCAN+U (U = 1.4 eV on Ti)", "program": "dft", "known_error": "In our tests on 74 crystals, none a known magnet or with a U, 83 quadrupole couplings lay typically 10% from the measured ones, but small ones can be far off, and in four salts with nearly degenerate d orbitals Fe's Mössbauer splittings were mostly 1.6 to 3 times too large."}, "notes": ["The gradients are for atoms at rest. Vzz is the tensor's principal value of largest size. A coupling is the size of eQVzz/h, for the isotope's tabulated quadrupole moment Q (Stone, IAEA, INDC(NDS)-0833, 2021). A site's number counts its element's sites in the structure's order.", "We haven't compared a gradient at Ra1 and Ra2 with measurement, so the known error doesn't cover it.", "The gradients are those of the magnetic state, whose order, uneven filling of the orbitals or slight distortion can give a site a gradient or an asymmetry that the structure's symmetry forbids. Where it makes a site's atoms differ, the largest is given. An NQR line leaves out the hyperfine field of that order, which would split it.", "The values leave out spin–orbit coupling.", "The remaining notes are on the crystal's structure and ground state.", "Nearly all the compounds of Ra from which the hull is built are copies of like elements' compounds, so a missing competing phase is likelier than usual.", "r²SCAN+U can choose the wrong magnetic order, or give one to a crystal that really has none.", "A U can give moments to a compound with one d electron that really has none, as it does the metal SrVO₃, and VO₂, whose ions really pair.", "With a U, an order of the d orbitals can distort a crystal far more than it really does."], "caution": "Some of these results are doubtful; see the notes after them.", "structure": {"cell": {"a": 5.703, "b": 5.847, "c": 7.112, "alpha": 87.03, "beta": 89.11, "gamma": 61.46}, "sites": [["Ra", "1a", 0, 0, 0], ["Ra", "2i", 0.3375, 0.3263, 0.6712], ["Ti", "1b", 0, 0, 0.5], ["Ti", "2i", 0.3175, 0.3681, 0.1868], ["O", "1c", 0, 0.5, 0], ["O", "1e", 0.5, 0.5, 0], ["O", "2i", 0.1639, 0.1665, 0.3291], ["O", "2i", 0.1679, 0.6598, 0.3315], ["O", "2i", 0.3541, 0.8277, 0.6787]], "relaxed_in": "r²SCAN+U (U = 1.4 eV on Ti)", "starting_structure": "a guess, made by putting other elements into another crystal's structure, with its cell estimated from like compounds, by learned potentials and a fit to DFT's volumes"}, "values": {"sites": {"Ra1": {"Vzz_1e21_V_per_m2": 37.7, "asymmetry": 0.4}, "Ra2": {"Vzz_1e21_V_per_m2": 20.0, "asymmetry": 0.42}, "Ti1": {"Vzz_1e21_V_per_m2": 1.3, "asymmetry": 0.96, "Vzz_axis": "at 13° to its shortest bond (to O)", "isotope": "49Ti", "quadrupole_coupling_size_MHz": 7.74, "highest_NQR_line_MHz": 1.49}, "Ti2": {"Vzz_1e21_V_per_m2": 4.07, "asymmetry": 0.79, "Vzz_axis": "towards a neighbouring O", "isotope": "49Ti", "quadrupole_coupling_size_MHz": 24.3, "highest_NQR_line_MHz": 4.87}, "O1": {"Vzz_1e21_V_per_m2": 3.66, "asymmetry": 0.95, "isotope": "17O", "quadrupole_coupling_size_MHz": 2.27, "highest_NQR_line_MHz": 0.604}, "O2": {"Vzz_1e21_V_per_m2": -4.06, "asymmetry": 0.76, "isotope": "17O", "quadrupole_coupling_size_MHz": 2.51, "highest_NQR_line_MHz": 0.691}, "O3": {"Vzz_1e21_V_per_m2": -2.62, "asymmetry": 0.85, "isotope": "17O", "quadrupole_coupling_size_MHz": 1.62, "highest_NQR_line_MHz": 0.439}, "O4": {"Vzz_1e21_V_per_m2": 3.2, "asymmetry": 0.24, "isotope": "17O", "quadrupole_coupling_size_MHz": 1.98, "highest_NQR_line_MHz": 0.587}, "O5": {"Vzz_1e21_V_per_m2": 2.98, "asymmetry": 0.83, "isotope": "17O", "quadrupole_coupling_size_MHz": 1.84, "highest_NQR_line_MHz": 0.501}}}, "ground_state": {"method": "r²SCAN+U", "program": "dft", "energy_above_hull_meV_per_atom": 35, "magnetic_order": "antiferromagnetic"}, "notes_on_the_results": {"notes": ["Where the asymmetry is near 1, Vzz's sign and axis say little.", "The remaining notes are on the crystal's structure and ground state.", "The crystal's relaxation began in space group C2/m with 14 atoms in the primitive cell, and didn't keep that symmetry.", "The lowest calculated mixture of competing phases rests on the fitted energy of Ti, with which that metal's compounds are usually off by 0.1 eV for each of its atoms, and seldom by over 0.3. Alloys and other metal-rich compounds of Ti are left out in r²SCAN+U, and one of them might lower the mixture.", "Against the structure on which the magnetic orders were first compared, the lowest one's relaxation strains the crystal by up to 1.2% and shifts atoms by up to 0.07 Å.", "The electrons with a U may settle in several states, and this is the lowest that a search found in this cell."]}, "run_times": {"this_property": ["r²SCAN+U single point with electric field gradients (28 atoms, 240 k-points, spin-polarised): 4.3 min on 16 vCPUs (Intel Xeon)."]}}